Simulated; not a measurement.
{"formula": "LaB2C2", "space_group": "P4/mbm", "property": "relaxed structure and formation energy", "method": {"name": "r²SCAN", "program": "dft", "known_error": "On alloys and other crystals with few anions or none in our tests, it missed measured formation enthalpies by 0.05 eV per atom and volumes by 1.5% on average. Its competing phases and elements may have used one too. Put on one zero, their energies agreed within 0.13 meV per atom in nine of ten, but about one magnetic run in fifty ended in another state."}, "notes": ["A learned potential took the relaxation's first steps, and DFT finished it. No distortion of lower symmetry was looked for, except any that an order of spins or orbitals brings, so the crystal may be unstable against one.", "The hull is built from a list of measured and predicted phases of these elements, in the same method. Most of those were relaxed by a learned potential and then loosely by DFT, which in a few left the potential's cell as it was.", "The states at the Fermi level are averaged over about 0.1 eV.", "The formation energy is relative to double hcp La, α-rhombohedral B and graphite."], "values": {"formation_energy_eV_per_atom": -0.525, "energy_above_hull_meV_per_atom": 0, "cohesive_energy_eV_per_atom": 6.83, "band_gap_eV": 0.0, "states_at_fermi_level_per_eV_per_atom": 0.18, "unenhanced_sommerfeld_coefficient_mJ_per_K2_per_mol_of_atoms": 0.42, "density_g_per_cm3": 5.27, "volume_Å3_per_atom": 11.62, "magnetic_order": "none", "dimensions_of_bonding": 3, "is_polar": false, "nearest_neighbours_Å": {"B–C": 1.53, "La–C": 2.84}, "neighbours": {"La": "8 C at 2.84 Å and 8 B at 2.89 Å", "B": "3 C (1 at 1.53 and 2 at 1.62 Å), 1 B at 2.10 Å and 4 La at 2.89 Å", "C": "3 B (1 at 1.53 and 2 at 1.62 Å) and 4 La at 2.84 Å"}, "shortest_distances_of_other_pairs_Å": {"La–La": 3.81}, "lowest_mixture_of_other_formulas": [{"formula": "LaB2C", "space_group": "R-3m", "share_of_atoms": 0.533, "formation_energy_eV_per_atom": -0.52, "structure_is_by_analogy": true}, {"formula": "LaBC5", "space_group": "C222_1", "share_of_atoms": 0.373, "formation_energy_eV_per_atom": -0.274, "structure_is_from": "our own calculations"}, {"formula": "LaB6", "space_group": "Pm-3m", "share_of_atoms": 0.093, "formation_energy_eV_per_atom": -0.628, "structure_is_from": "the Materials Project"}], "energy_above_that_mixture_meV_per_atom": -87}, "measured": ["Measured at an unlisted temperature: a = 5.402 Å and c = 3.959 Å (Ohoyama et al., Journal of the Physical Society of Japan 70, 3291, 2001; COD 1526157). The relaxed volume is 0.6% larger. In the measured cell, the relaxed fractional coordinates put every atom within 0.01 Å of its measured place.", "Measured: volume 11.55 Å³/atom (diffraction)."], "structure": {"cell": {"a": 5.39, "c": 4}, "sites": [["La", "2a", 0, 0, 0], ["B", "4h", 0.1379, 0.6379, 0.5], ["C", "4h", 0.339, 0.839, 0.5]], "relaxed_in": "r²SCAN", "before_relaxation": {"source": "a measured one from the Crystallography Open Database", "space_group": "P4/mbm", "cell": {"a": 5.402, "c": 3.959}, "sites": [["La", "2a", 0, 0, 0], ["B", "4h", 0.1387, 0.6387, 0.5], ["C", "4h", 0.3399, 0.8399, 0.5]]}}, "notes_on_the_results": {"notes": ["Through its 8 C, La shares faces with 2 La, edges with 4 La and 8 B, and corners with 8 La and 8 B. Through its 3 C, B shares edges with 4 La and 1 B, and corners with 4 La and 4 B (B–C–B 139°).", "Learned potentials relaxed some other structures of this formula and put them higher, and DFT didn't calculate them. The nearest is in space group P4_2/mmc, and is estimated to lie about 130 meV per atom higher.", "The relaxed crystal is itself among the listed phases, one from the Materials Project, and the Materials Project or the COD lists a sample in its space group.", "No moments survive from a start with parallel spins.", "Its electrons could fill whole bands, but these overlap the next by at least 1.65 eV."]}, "run_times": {"relaxation_and_ground_state": ["r²SCAN single point, 4 runs (10 atoms): from 5 s (768 k-points) to 10 s (72 k-points, spin-polarised) on 4 vCPUs, summing to 29 s.", "r²SCAN relaxation (10 atoms, 300 k-points, 5 steps): 11 s on 4 vCPUs (Intel Xeon).", "r²SCAN relaxation (10 atoms, 768 k-points, 4 steps): 4 s on 16 vCPUs (AMD EPYC).", "r²SCAN single point with band energies (10 atoms, 350 k-points, bands at 194 k-points): 6 s on 16 vCPUs (AMD EPYC).", "Together these used 5.3 vCPU-minutes."]}}